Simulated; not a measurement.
{"formula": "Tl2Ag2USe4", "space_group": "C2/m", "property": "band gap", "method": {"name": "HSE06, without phonons or spin–orbit coupling", "program": "dft", "known_error": "We have no test on such magnets, and in our tests on four magnetic dioxides of actinides HSE06 missed the measured gap by 0.3 eV on average."}, "notes": ["Whether the gap is direct is judged in the zone of the magnetic cell, which is twice as large as the crystal's primitive cell and folds its bands.", "Spin–orbit coupling, which is left out, splits a partly filled f shell, and may change this gap markedly.", "The remaining notes are on the crystal's structure and ground state.", "A crystal with this formula and space group has been made, but this one began from another, predicted structure, and needn't have the same arrangement of atoms.", "A partly filled 5f shell has several states in r²SCAN, and a calculation can end in one that is up to 0.1 eV per atom above the lowest, with another gap and another ranking of the magnetic orders.", "The ground state's moments on uranium are the spins alone, without the orbital moments that spin–orbit coupling brings. The real moments on uranium, and their order, may be quite different, or they may vanish.", "r²SCAN puts the filled 5f levels of uranium too high and the empty ones too low, so the real gap may be much wider than r²SCAN's.", "r²SCAN+rVV10 can choose the wrong magnetic order, or give one to a crystal that really has none."], "caution": "The crystal's structure or ground state is in some doubt; see the notes after the results.", "values": {"band_gap_eV": 1.77, "gap_type": "indirect", "least_direct_gap_eV": 1.85, "band_gap_with_spin_orbit_eV": null}, "structure": {"cell": {"a": 15.281, "b": 4.238, "c": 7.852, "beta": 111.31}, "sites": [["Tl", "4i", 0.135, 0, 0.5756], ["Ag", "4i", 0.3174, 0, 0.0162], ["U", "2a", 0, 0, 0], ["Se", "4i", 0.1969, 0, 0.2064], ["Se", "4i", 0.4926, 0, 0.2426]], "relaxed_in": "r²SCAN+rVV10", "starting_structure": "a calculated one from the Alexandria database"}, "ground_state": {"method": "r²SCAN+rVV10", "program": "dft", "energy_above_hull_meV_per_atom": 14, "band_gap_eV": 0.79, "band_gap_with_spin_orbit_eV": 0.59, "magnetic_order": "antiferromagnetic"}, "notes_on_the_results": {"notes": ["HSE06 with spin–orbit coupling isn't set up here for magnets. The change that the coupling makes in r²SCAN+rVV10 would leave a gap of 1.56 eV, but what it does to this partly filled shell there needn't hold in HSE06.", "The remaining notes are on the crystal's structure and ground state.", "The crystal lies 14 meV per atom above another structure of this formula, a measured one (COD 4325666) in space group C2/m too but with its atoms arranged differently.", "The ground state's band edges weren't searched for again with spin–orbit coupling, so its gap with that may be too wide."]}, "run_times": {"this_property": ["HSE06 single point with band energies, 2 runs (18 atoms, 18 k-points, bands at 9 k-points, spin-polarised): 26 to 68 min each on 16 vCPUs (AMD EPYC).", "PBEsol+U single point, 2 runs (18 atoms, 8 k-points, spin-polarised): 35 s to 8.1 min each on 4 vCPUs (Intel Xeon).", "PBEsol+U search for the lowest filling of the orbitals (18 atoms, 8 k-points, spin-polarised, light settings): 10 min on 4 vCPUs (Intel Xeon).", "Together these used 26 vCPU-hours."]}}